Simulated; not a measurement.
{"formula": "Rb2UBr5F", "space_group": "Cm", "property": "electric field gradients and quadrupole couplings", "method": {"name": "r²SCAN+U (U = 1 eV on uranium)", "program": "dft", "known_error": "In our tests on 74 crystals, none a known magnet or with a U, 83 quadrupole couplings lay typically 10% from the measured ones, but small ones can be far off, and in four salts with nearly degenerate d orbitals Fe's Mössbauer splittings were mostly 1.6 to 3 times too large."}, "notes": ["The gradients are for atoms at rest. Vzz is the tensor's principal value of largest size. A coupling is the size of eQVzz/h, for the isotope's tabulated quadrupole moment Q (Stone, IAEA, INDC(NDS)-0833, 2021). A site's number counts its element's sites in the structure's order.", "Spin–orbit coupling is left out, which can move the gradients at and beside U. In our tests it moved some heavy elements' by next to nothing, and Bi's in Bi₂Se₃ by over half.", "The gradients are those of the magnetic state, whose order, uneven filling of the orbitals or slight distortion can give a site a gradient or an asymmetry that the structure's symmetry forbids. Where it makes a site's atoms differ, the largest is given. An NQR line leaves out the hyperfine field of that order, which would split it.", "The remaining notes are on the crystal's structure and ground state.", "The ground state's moments on uranium are the spins alone, without the orbital moments that spin–orbit coupling brings. The real moments on uranium, and their order, may be quite different, or they may vanish.", "In our tests on UO₂, CeO₂ and CeF₃, the gap in r²SCAN+U was about 1 to 3 eV too narrow (against the measured gaps in Chen and Kaltsoyannis, J. Phys. Chem. C 126, 11426, 2022; Lukens et al., Chemical Science, 2023; and Itoh et al., Journal of Luminescence, 2009).", "With spin–orbit coupling a gap in r²SCAN+U is usually too narrow, so it needn't be nearer the real one than the gap without.", "r²SCAN+U can choose the wrong magnetic order, or give one to a crystal that really has none."], "caution": "The crystal's structure or ground state is in some doubt; see the notes after the results.", "structure": {"cell": {"a": 12.951, "b": 7.946, "c": 7.941, "beta": 127.12}, "sites": [["Rb", "2a", 0, 0, 0], ["Rb", "2a", 0.4955, 0, 0.534], ["U", "2a", 0.2466, 0, 0.7934], ["Br", "2a", 0.5089, 0, 0.981], ["Br", "4b", 0.2114, 0.2464, 0.5073], ["Br", "4b", 0.2909, 0.2514, 0.0807], ["F", "2a", 0.0557, 0, 0.688]], "relaxed_in": "r²SCAN+U (U = 1 eV on uranium)", "starting_structure": "a calculated one from the Alexandria database"}, "values": {"sites": {"Rb1": {"Vzz_1e21_V_per_m2": -1.48, "asymmetry": 0.33, "isotope": "87Rb", "quadrupole_coupling_size_MHz": 4.76, "highest_NQR_line_MHz": 2.42}, "Rb2": {"Vzz_1e21_V_per_m2": -1.89, "asymmetry": 0.51, "isotope": "87Rb", "quadrupole_coupling_size_MHz": 6.11, "highest_NQR_line_MHz": 3.18}, "U": {"Vzz_1e21_V_per_m2": null}, "Br1": {"Vzz_1e21_V_per_m2": 6.33, "asymmetry": 0.21, "Vzz_axis": "towards a neighbouring U", "isotope": "79Br", "quadrupole_coupling_size_MHz": 47.2, "highest_NQR_line_MHz": 23.8}, "Br2": {"Vzz_1e21_V_per_m2": 5.17, "asymmetry": 0.27, "Vzz_axis": "towards a neighbouring U", "isotope": "79Br", "quadrupole_coupling_size_MHz": 38.6, "highest_NQR_line_MHz": 19.5}, "Br3": {"Vzz_1e21_V_per_m2": 6.28, "asymmetry": 0.76, "Vzz_axis": "towards a neighbouring U", "isotope": "79Br", "quadrupole_coupling_size_MHz": 46.9, "highest_NQR_line_MHz": 25.6}, "F": {"Vzz_1e21_V_per_m2": 1.66, "asymmetry": 0.03}}}, "ground_state": {"method": "r²SCAN+U", "program": "dft", "energy_above_hull_meV_per_atom": 30, "magnetic_order": "ferromagnetic", "kind_of_order_is_decided_in_this_method": false}, "notes_on_the_results": {"notes": ["In 10²¹ V/m², Vzz comes out as −12.4 (asymmetry 0.43) at U. That isn't given as a value, since the f shell may be partly filled, and this calculation can't be relied on for which of its orbitals are filled.", "By Löwdin's projections, Br1's p orbital along the axis of Vzz holds 1.71 electrons, and the two across it 1.84 each on average; Br2's p orbital along the axis of Vzz holds 1.75 electrons, and the two across it 1.86 each on average; Br3's p orbital along the axis of Vzz holds 1.75 electrons, and the two across it 1.86 each on average. These counts move charge from anions to cations, so they compare only between sites with like neighbours, and to about 0.03 electron. In our tests an imbalance of under 0.2 electron followed the gradient poorly.", "The remaining notes are on the crystal's structure and ground state.", "The crystal's relaxation moved far from the starting structure.", "The crystal's relaxation began in space group I4mm with 9 atoms in the primitive cell, and didn't keep that symmetry.", "The magnetic order is undecided, since the lowest states are too close to rank with confidence. The spins lie 7.6 Å or more apart and hardly couple, so they would be paramagnetic at all but the lowest temperatures.", "The gap depends on the order: in r²SCAN+U and on the same k-points, another state, with opposed spins and no net moment, has a gap that is 0.06 eV wider.", "The electrons with a U may settle in several states, and this is the lowest that a search found in this cell. An order of f orbitals can distort a crystal far more here than it really does."]}, "run_times": {"this_property": ["r²SCAN+U single point with electric field gradients (9 atoms, 256 k-points, spin-polarised): 1.9 min on 16 vCPUs (Intel Xeon).", "r²SCAN+U single point (9 atoms, 256 k-points, spin-polarised): 2.0 min on 16 vCPUs (Intel Xeon).", "Together these used 62 vCPU-minutes."]}}